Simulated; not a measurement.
{"formula": "AcCo4O8", "space_group": "C2/m", "property": "magnetic ground state among collinear orders", "method": {"name": "r²SCAN+U (U = 2.3 eV on Co)", "program": "dft", "known_error": "On oxides and halides with a U in our tests, it told rightly whether a magnet has a net moment or is an antiferromagnet in 158 of 184, missed measured ordered moments by 0.3 μB on average, and gave an order to 10 of 11 that really have none."}, "notes": ["The moments are spins alone, and a site's is that within a sphere whose radius is about 0.4 of its atom's shortest bond.", "A label such as Co1 counts that element's sites, in the structure's order.", "The values with spin–orbit coupling rest on a further run, with no atom moved and the spins started along c. All the others leave it out.", "In our tests on oxides, the gap in r²SCAN with a U missed measured ones by 0.5 eV on average, and was about as often too wide as too narrow.", "With a U, an order of the d orbitals can distort a crystal far more than it really does."], "caution": "Some of these results are doubtful; see the notes after them.", "values": {"magnetic_order": "antiferromagnetic", "kind_of_order_is_decided_in_this_method": false, "net_moment_μB_per_formula_unit": 0.0, "site_moments_μB": {"Co1": [1.0, -1.0]}, "with_spin_orbit": {"sizes_of_spin_moments_μB": {"Co": {"from": 0.01, "to": 1.0}}}, "without_it_on_the_same_k_points": {"sizes_of_spin_moments_μB": {"Co": {"from": 0.0, "to": 1.0}}}, "list_of_orders": [{"order": "the ground state's order (spins opposed in none of the Co1–Co1 pairs at 5.63 Å, all at 6.67 Å and all at 6.76 Å)", "energy_meV_per_magnetic_atom": -0.7}, {"order": "parallel spins", "energy_meV_per_magnetic_atom": 0}, {"order": "spins opposed in 1/3 of the Co1–Co1 pairs at 5.63 Å, 3/4 at 6.67 Å and all at 6.76 Å", "energy_meV_per_magnetic_atom": 1.9}, {"order": "spins opposed in 2/3 of the Co1–Co1 pairs at 5.63 Å, half at 6.67 Å and none at 6.76 Å", "energy_meV_per_magnetic_atom": 4.4}]}, "structure": {"cell": {"a": 9.729, "b": 5.634, "c": 6.759, "beta": 119.94}, "sites": [["Co", "2a", 0, 0, 0], ["Co", "2b", 0, 0.5, 0], ["Co", "4e", 0.25, 0.25, 0], ["Ac", "2c", 0, 0, 0.5], ["O", "4i", 0.2208, 0, 0.1645], ["O", "4i", 0.2747, 0, 0.8298], ["O", "8j", 0.0233, 0.2478, 0.8299]], "relaxed_in": "r²SCAN+U (U = 2.3 eV on Co)", "starting_structure": "a guess, made by putting other elements into another crystal's structure, and relaxing or resizing it with learned potentials"}, "ground_state": {"method": "r²SCAN+U", "program": "dft", "energy_above_hull_meV_per_atom": 36}, "notes_on_the_results": {"notes": ["By their coarse meshes of k-points, the list's energies can be several meV off.", "The crystal's relaxation began in space group R-3m with 13 atoms in the primitive cell, and didn't keep that symmetry.", "One compound that might be among its lowest competing phases, Ac₄Co₆O₁₉ (structure by analogy, space group I23, with 29 atoms in its primitive cell), went uncalculated, so the energy above the hull may be too low.", "The magnetic order is undecided, since the lowest states are too close to rank with confidence. One of them has a net moment of 1.0 μB per formula unit, and the values are for another. Spins are parallel out to 5.63 Å, and opposed in all of the Co1–Co1 pairs at 6.67 Å and in all at 6.76 Å. The spins form alternating (001) layers, 5.9 Å apart.", "This is the lowest state found from 13 collinear starts. The list's distances and energies, per magnetic atom, are from rougher runs with fewer k-points, on the structure relaxed from parallel spins. With the full k-points, and relaxed only where that promised a gain, this state lies 0.3 meV per magnetic atom below parallel spins. Relaxing this order promised next to no gain, so its structure is the one to which the parallel start relaxed. In the rougher runs, an opposed order at +1.9 meV per magnetic atom has a gap in r²SCAN+U that is 0.08 eV wider than parallel spins'. The list leaves out further states, from +4.4 up. The atoms that count as magnetic here are 1/4 of the Co.", "The electrons with a U may settle in several states, and this is the lowest that a search found in this cell. The orbitals with a U have less symmetry than the starting structure, and the atoms were free to follow. A run that starts from free atoms' orbitals, with high parallel spins, ends instead in a metal with moments of 1.9 μB. That lies 257 meV per atom above the lowest state that a search of the orbitals finds, with both on a starting guess that a learned potential had relaxed and DFT hadn't."]}}